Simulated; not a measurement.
{"material": "Sc₃RuC₄ on BP(001)", "family": "metallic compounds on III–V and II–VI semiconductors", "design": {"semiconductor": "BP", "face": "(001)", "contact": "Sc3RuC4"}, "name": "Sc₃RuC₄ on BP(001)", "semiconductor": "BP", "semiconductor_face": "(001)", "contact": "Sc3RuC4", "contact_structure": "relaxed from COD 4302610", "contact_space_group": "Immm", "spin": "none, so any magnetic order is left out", "terminating_element": null, "segregated_element": null, "method": "Periodic cells of alternating semiconductor and contact, each with two interfaces and its own orientation of the contact, which takes the strain. The learned potential PET-MAD chose each cell's endings and arrangement. Our DFT code then relaxed all but the semiconductor's middle in r²SCAN (PAW, 480 eV). A barrier joins r²SCAN's Fermi level to the bulk's HSE06 band edges through the electrostatic potential in that middle, with spin–orbit coupling in the valence edge. It and the interface energy are means of the cell's two interfaces. The interface energy is against the bulk semiconductor and the strained contact, whose strain energy is the learned potential's, at the chemical potentials given, which are in the middle of any range that is left free, and against the pure element for any added atoms. That with no reservoir has each cell at the potentials that favour it least, of those that the two crystals allow. A relaxation has settled once its forces are under 0.12 eV/Å and the next step promises under 0.03 eV, or once they are under 0.35 eV/Å and two steps have gained under 0.03 eV.", "check_against_measurements": {"summary": "This method failed its comparison with measurements on such contacts. Against 47 published barriers of cleanly laid contacts on III–V crystals, nearly all pure metals and two on an antimony-covered face, it was 0.30 eV off (root mean square), and 0.19 eV too low on average. The difference between two contacts on one crystal was 0.22 eV off, which is worse than the 0.17 eV of predicting none, though the difference between two semiconductors under one metal did beat that. These compounds, the ordered alloys and interface energies are unchecked. So these values are this method's, and aren't known to be a real contact's.", "properties": {}}, "notes": ["every interface is clean and at 0 K; the search lets the outer 3 to 4 Å of each crystal mix, which for a reactive metal can take up most or all of the contact, as that may be only 11 Å thick", "the search is short and can miss the lowest arrangement, and the barriers have no image lowering or band bending", "the k-mesh is shifted to leave out the zone's centre, so states at a band's very edge aren't sampled; a negative barrier means that the Fermi level lies in the band, and its size is rough", "VASP supplied the band edges' small steps from the k-mesh to the true extrema, and the spin–orbit shift"], "caution": "Some of these results are doubtful; see the notes after them.", "electron_barrier_eV": 0.67, "hole_barrier_eV": 1.27, "hse06_band_gap_eV": 1.95, "interface_energy_J_per_m2": 0.17, "interface_energy_with_no_reservoir_J_per_m2": 1.61, "values_are": "means over the cells", "cells_without_a_result": 0, "barrier_standard_error_eV": 0.12, "barrier_standard_error_is": "from these cells' scatter", "chemical_potentials_against_the_elements_eV": {"B": -0.48, "P": -0.48, "Sc": -0.59, "Ru": -1.76, "C": -0.44}, "cells": [{"contact_face": "(001)", "contact_strains_percent": [7.0, -3.2], "area_angstrom2": 61.6, "formula": "C32B54P60Ru8Sc32", "electron_barrier_eV": 0.55, "hole_barrier_eV": 1.4, "interface_energy_J_per_m2": 0.05, "rough_electron_barriers_at_the_semiconductors_upper_and_lower_faces_from_the_field_in_its_middle_eV": [0.71, 0.39], "k_mesh": [4, 4, 1], "largest_force_eV_per_angstrom": 0.042, "relaxation_settled": true, "thickest_mixed_layer_angstrom": 0.0, "contact_atoms": 72, "contact_atoms_over_3.6_angstrom_from_the_semiconductors": 56, "structure_from_the_learned_potential": {"lattice_angstrom": [[6.409, 0.0, 0.0], [0.0, 9.614, 0.0], [3.206, 0.82, 36.448]], "species": ["C", "C", "C", "C", "C", "C", "C", "C", "Sc", "Sc", "Sc", "Sc", "Sc", "Sc", "Sc", "Sc", "P", "P", "P", "P", "P", "P", "B", "B", "B", "B", "B", "B", "P", "P", "P", "P", "P", "P", "B", "B", "B", "B", "B", "B", "P", "P", "P", "P", "P", "P", "B", "B", "B", "B", "B", "B", "P", "P", "P", "P", "P", "P", "B", "B", "B", "B", "B", "B", "P", "P", "P", "P", "P", "P", "B", "B", "B", "B", "B", "B", "P", "P", "P", "P", "P", "P", "B", "B", "B", "B", "B", "B", "P", "P", "P", "P", "P", "P", "B", "B", "B", "B", "B", "B", "P", "P", "P", "P", "P", "P", "B", "B", "B", "B", "B", "B", "P", "P", "P", "P", "P", "P", "B", "B", "B", "B", "B", "B", "P", "P", "P", "P", "P", "P", "Sc", "Sc", "Sc", "Sc", "Sc", "Sc", "Sc", "Sc", "C", "C", "C", "C", "C", "C", "C", "C", "Ru", "Ru", "Ru", "Ru", "Sc", "Sc", "Sc", "Sc", "C", "C", "C", "C", "C", "C", "C", "C", "Sc", "Sc", "Sc", "Sc", "Sc", "Sc", "Sc", "Sc", "C", "C", "C", "C", "C", "C", "C", "C", "Ru", "Ru", "Ru", "Ru", "Sc", "Sc", "Sc", "Sc"], "cartesian_positions_angstrom": [[3.203, 1.684, -13.573], [-0.002, 1.684, -13.573], [3.205, 7.928, -13.558], [0.001, 7.928, -13.558], [3.204, 6.479, -13.469], [-0.001, 6.479, -13.469], [3.207, 3.134, -13.482], [0.002, 3.134, -13.482], [4.81, 9.613, -13.114], [1.605, 9.613, -13.114], [4.811, 4.806, -12.734], [1.606, 4.806, -12.734], [3.207, 2.108, -11.372], [3.205, 7.512, -11.358], [6.41, 7.512, -11.358], [0.002, 2.108, -11.372], [4.809, 9.617, -10.423], [1.605, 9.617, -10.423], [4.809, 5.955, -10.128], [1.604, 5.955, -10.128], [4.809, 3.656, -10.129], [1.604, 3.656, -10.129], [0.003, 9.615, -9.209], [3.208, 9.615, -9.209], [3.207, 6.317, -9.014], [6.411, 6.317, -9.014], [3.208, 3.296, -9.014], [0.003, 3.296, -9.014], [3.207, 8.012, -8.009], [6.412, 8.012, -8.01], [0.002, 1.602, -8.009], [3.206, 1.602, -8.009], [6.41, 4.807, -7.791], [3.205, 4.807, -7.791], [1.604, 8.014, -6.854], [4.809, 8.014, -6.855], [1.604, 1.602, -6.854], [4.808, 1.601, -6.854], [1.603, 4.808, -6.708], [4.807, 4.807, -6.708], [1.603, 3.177, -5.649], [1.603, 6.437, -5.65], [1.604, 0.0, -5.703], [4.808, 3.177, -5.65], [4.808, 6.437, -5.65], [4.808, 0.0, -5.702], [3.206, 0.0, -4.554], [3.205, 3.19, -4.524], [3.205, 6.425, -4.524], [6.41, 0.0, -4.554], [6.41, 3.19, -4.524], [6.41, 6.425, -4.524], [3.205, 1.602, -3.399], [3.205, 4.807, -3.399], [3.205, 8.012, -3.399], [6.409, 1.602, -3.399], [6.409, 4.807, -3.399], [6.409, 8.012, -3.399], [4.807, 8.012, -2.266], [4.807, 1.602, -2.266], [4.807, 4.807, -2.266], [1.602, 8.012, -2.266], [1.602, 1.602, -2.266], [1.602, 4.807, -2.266], [4.807, 9.614, -1.133], [4.807, 3.205, -1.133], [4.807, 6.409, -1.133], [1.602, 9.614, -1.133], [1.602, 3.205, -1.133], [1.602, 6.409, -1.133], [0.0, 6.409, 0.0], [0.0, 0.0, 0.0], [0.0, 3.205, 0.0], [3.205, 6.409, 0.0], [3.205, 0.0, 0.0], [3.205, 3.205, 0.0], [0.0, 8.012, 1.133], [0.0, 1.602, 1.133], [0.0, 4.807, 1.133], [3.205, 8.012, 1.133], [3.205, 1.602, 1.133], [3.205, 4.807, 1.133], [1.602, 4.807, 2.266], [1.602, 8.012, 2.266], [1.602, 1.602, 2.266], [4.807, 4.807, 2.266], [4.807, 8.012, 2.266], [4.807, 1.602, 2.266], [1.602, 6.409, 3.399], [1.602, 0.0, 3.399], [1.602, 3.205, 3.399], [4.807, 6.409, 3.399], [4.807, 0.0, 3.399], [4.807, 3.205, 3.399], [3.204, 3.204, 4.54], [3.204, 6.42, 4.531], [3.204, -0.012, 4.531], [-0.0, 3.204, 4.54], [-0.0, 6.421, 4.531], [-0.0, -0.012, 4.531], [3.204, 4.833, 5.655], [3.204, 8.01, 5.693], [3.204, 1.575, 5.656], [-0.001, 4.833, 5.655], [-0.001, 8.01, 5.693], [-0.001, 1.575, 5.656], [1.601, 4.835, 6.783], [4.806, 4.835, 6.783], [1.601, 1.574, 6.785], [4.806, 1.574, 6.785], [1.602, 8.01, 6.846], [4.806, 8.01, 6.846], [1.601, 3.205, 7.826], [4.806, 3.205, 7.826], [1.6, 6.415, 7.992], [1.6, 9.606, 7.992], [4.804, 9.606, 7.992], [4.805, 6.415, 7.992], [3.203, 3.207, 8.899], [6.408, 3.207, 8.899], [6.407, 6.388, 9.159], [3.202, 6.388, 9.159], [3.202, 0.021, 9.159], [6.407, 0.021, 9.159], [6.404, 1.776, 10.15], [3.2, 1.776, 10.15], [3.199, 4.634, 10.154], [6.404, 4.634, 10.154], [3.2, 8.009, 10.432], [6.404, 8.009, 10.432], [1.6, 0.367, 11.37], [4.805, 0.367, 11.37], [1.598, 6.042, 11.378], [4.803, 6.042, 11.378], [6.406, 3.203, 12.695], [3.202, 3.203, 12.695], [3.204, 8.014, 13.151], [6.409, 8.014, 13.151], [1.603, 1.532, 13.476], [4.808, 1.532, 13.476], [1.602, 4.881, 13.489], [4.807, 4.881, 13.489], [1.604, 6.323, 13.604], [4.809, 6.323, 13.604], [1.603, 0.09, 13.595], [4.807, 0.09, 13.595], [1.606, 3.214, 15.055], [1.605, 8.017, 15.281], [4.81, 3.214, 15.055], [4.81, 8.017, 15.281], [0.001, 0.852, 15.145], [0.002, 5.572, 15.161], [3.206, 0.852, 15.145], [3.206, 5.572, 15.161], [1.603, 4.886, 16.761], [1.604, 0.099, 16.756], [4.808, 4.886, 16.761], [4.809, 0.099, 16.756], [1.605, 1.538, 16.732], [1.606, 6.32, 16.788], [4.81, 1.538, 16.732], [4.81, 6.32, 16.788], [0.002, 3.218, 17.438], [0.001, 8.003, 17.525], [3.207, 3.218, 17.438], [3.206, 8.003, 17.525], [1.604, 0.818, 18.948], [1.605, 5.601, 19.019], [4.809, 0.818, 18.948], [4.81, 5.601, 19.019], [0.003, 8.731, 19.714], [0.002, 3.939, 19.698], [3.208, 8.731, 19.714], [3.207, 3.939, 19.698], [6.41, 2.507, 19.681], [6.411, 7.29, 19.741], [3.206, 2.507, 19.681], [3.206, 7.29, 19.741], [0.005, 0.822, 21.199], [0.005, 5.628, 21.384], [3.21, 0.822, 21.199], [3.209, 5.628, 21.384], [4.809, 7.993, 21.332], [4.809, 3.26, 21.316], [1.604, 7.993, 21.332], [1.604, 3.26, 21.316]]}, "structure_relaxed_in_r2scan": {"lattice_angstrom": [[6.409, 0.0, 0.0], [0.0, 9.614, 0.0], [3.207, 0.814, 36.41]], "species": ["C", "C", "C", "C", "C", "C", "C", "C", "Sc", "Sc", "Sc", "Sc", "Sc", "Sc", "Sc", "Sc", "P", "P", "P", "P", "P", "P", "B", "B", "B", "B", "B", "B", "P", "P", "P", "P", "P", "P", "B", "B", "B", "B", "B", "B", "P", "P", "P", "P", "P", "P", "B", "B", "B", "B", "B", "B", "P", "P", "P", "P", "P", "P", "B", "B", "B", "B", "B", "B", "P", "P", "P", "P", "P", "P", "B", "B", "B", "B", "B", "B", "P", "P", "P", "P", "P", "P", "B", "B", "B", "B", "B", "B", "P", "P", "P", "P", "P", "P", "B", "B", "B", "B", "B", "B", "P", "P", "P", "P", "P", "P", "B", "B", "B", "B", "B", "B", "P", "P", "P", "P", "P", "P", "B", "B", "B", "B", "B", "B", "P", "P", "P", "P", "P", "P", "Sc", "Sc", "Sc", "Sc", "Sc", "Sc", "Sc", "Sc", "C", "C", "C", "C", "C", "C", "C", "C", "Ru", "Ru", "Ru", "Ru", "Sc", "Sc", "Sc", "Sc", "C", "C", "C", "C", "C", "C", "C", "C", "Sc", "Sc", "Sc", "Sc", "Sc", "Sc", "Sc", "Sc", "C", "C", "C", "C", "C", "C", "C", "C", "Ru", "Ru", "Ru", "Ru", "Sc", "Sc", "Sc", "Sc"], "cartesian_positions_angstrom": [[3.202, 1.689, -13.593], [-0.002, 1.689, -13.593], [3.203, 7.92, -13.587], [-0.001, 7.921, -13.588], [3.204, 6.493, -13.5], [-0.001, 6.493, -13.5], [3.204, 3.116, -13.506], [-0.0, 3.116, -13.506], [4.806, 9.611, -13.101], [1.602, 9.611, -13.101], [4.806, 4.805, -12.769], [1.601, 4.805, -12.769], [3.204, 2.033, -11.377], [3.204, 7.579, -11.373], [6.408, 7.579, -11.373], [-0.001, 2.033, -11.377], [4.806, 9.613, -10.434], [1.602, 9.613, -10.434], [4.806, 6.005, -10.154], [1.602, 6.005, -10.154], [4.806, 3.605, -10.155], [1.601, 3.605, -10.155], [-0.001, 9.613, -9.205], [3.204, 9.613, -9.205], [3.204, 6.331, -9.025], [6.408, 6.331, -9.025], [3.204, 3.279, -9.026], [-0.001, 3.279, -9.026], [3.204, 8.013, -8.003], [6.409, 8.013, -8.003], [-0.001, 1.598, -8.002], [3.204, 1.598, -8.002], [6.409, 4.805, -7.831], [3.204, 4.805, -7.831], [1.602, 8.014, -6.846], [4.807, 8.014, -6.846], [1.602, 1.598, -6.845], [4.806, 1.597, -6.845], [1.602, 4.806, -6.733], [4.807, 4.806, -6.732], [1.602, 3.182, -5.659], [1.602, 6.43, -5.659], [1.602, -0.001, -5.698], [4.807, 3.182, -5.659], [4.807, 6.43, -5.658], [4.806, -0.002, -5.698], [3.204, -0.0, -4.55], [3.204, 3.192, -4.527], [3.204, 6.421, -4.527], [6.409, -0.0, -4.55], [6.409, 3.192, -4.527], [6.409, 6.421, -4.527], [3.205, 1.602, -3.399], [3.205, 4.807, -3.399], [3.205, 8.012, -3.399], [6.409, 1.602, -3.399], [6.409, 4.807, -3.399], [6.409, 8.012, -3.399], [4.807, 8.012, -2.266], [4.807, 1.602, -2.266], [4.807, 4.807, -2.266], [1.602, 8.012, -2.266], [1.602, 1.602, -2.266], [1.602, 4.807, -2.266], [4.807, 9.614, -1.133], [4.807, 3.205, -1.133], [4.807, 6.409, -1.133], [1.602, 9.614, -1.133], [1.602, 3.205, -1.133], [1.602, 6.409, -1.133], [0.0, 6.409, 0.0], [0.0, 0.0, 0.0], [0.0, 3.205, 0.0], [3.205, 6.409, 0.0], [3.205, 0.0, 0.0], [3.205, 3.205, 0.0], [0.0, 8.012, 1.133], [0.0, 1.602, 1.133], [0.0, 4.807, 1.133], [3.205, 8.012, 1.133], [3.205, 1.602, 1.133], [3.205, 4.807, 1.133], [1.602, 4.807, 2.266], [1.602, 8.012, 2.266], [1.602, 1.602, 2.266], [4.807, 4.807, 2.266], [4.807, 8.012, 2.266], [4.807, 1.602, 2.266], [1.602, 6.409, 3.399], [1.602, 0.0, 3.399], [1.602, 3.205, 3.399], [4.807, 6.409, 3.399], [4.807, 0.0, 3.399], [4.807, 3.205, 3.399], [3.205, 3.204, 4.542], [3.205, 6.418, 4.533], [3.205, -0.01, 4.533], [0.0, 3.204, 4.542], [0.0, 6.419, 4.533], [0.0, -0.01, 4.533], [3.205, 4.83, 5.663], [3.204, 8.011, 5.69], [3.205, 1.579, 5.664], [-0.0, 4.83, 5.663], [-0.0, 8.011, 5.69], [-0.0, 1.579, 5.664], [1.602, 4.834, 6.792], [4.807, 4.834, 6.792], [1.602, 1.575, 6.793], [4.807, 1.575, 6.793], [1.602, 8.011, 6.838], [4.807, 8.011, 6.838], [1.602, 3.205, 7.851], [4.807, 3.205, 7.851], [1.602, 6.422, 7.993], [1.602, 9.601, 7.993], [4.807, 9.601, 7.993], [4.807, 6.422, 7.993], [3.204, 3.206, 8.93], [6.409, 3.206, 8.93], [6.409, 6.39, 9.153], [3.204, 6.39, 9.153], [3.204, 0.02, 9.153], [6.409, 0.02, 9.153], [6.409, 1.764, 10.162], [3.205, 1.764, 10.162], [3.205, 4.647, 10.164], [6.409, 4.647, 10.164], [3.205, 8.012, 10.46], [6.409, 8.012, 10.46], [1.603, 0.374, 11.428], [4.808, 0.374, 11.428], [1.603, 6.038, 11.431], [4.807, 6.038, 11.431], [6.41, 3.207, 12.802], [3.206, 3.207, 12.802], [3.206, 8.014, 13.185], [6.41, 8.014, 13.185], [1.604, 1.503, 13.524], [4.808, 1.503, 13.524], [1.604, 4.914, 13.529], [4.808, 4.914, 13.529], [1.604, 6.349, 13.655], [4.809, 6.349, 13.655], [1.604, 0.067, 13.65], [4.809, 0.067, 13.65], [1.604, 3.21, 15.085], [1.604, 8.016, 15.282], [4.809, 3.21, 15.085], [4.808, 8.016, 15.282], [0.002, 0.842, 15.178], [0.002, 5.578, 15.186], [3.206, 0.842, 15.178], [3.206, 5.578, 15.186], [1.604, 4.88, 16.768], [1.604, 0.098, 16.772], [4.808, 4.88, 16.768], [4.809, 0.098, 16.772], [1.604, 1.546, 16.747], [1.605, 6.322, 16.79], [4.809, 1.546, 16.747], [4.809, 6.322, 16.79], [0.002, 3.219, 17.446], [0.002, 8.01, 17.504], [3.206, 3.219, 17.446], [3.206, 8.01, 17.504], [1.604, 0.82, 18.963], [1.604, 5.605, 19.009], [4.809, 0.82, 18.963], [4.809, 5.605, 19.009], [0.002, 8.735, 19.691], [0.002, 3.946, 19.688], [3.206, 8.735, 19.691], [3.206, 3.946, 19.688], [6.411, 2.501, 19.67], [6.411, 7.282, 19.711], [3.206, 2.501, 19.67], [3.206, 7.282, 19.711], [0.002, 0.811, 21.194], [0.002, 5.618, 21.363], [3.207, 0.811, 21.194], [3.207, 5.618, 21.363], [4.809, 7.989, 21.27], [4.809, 3.247, 21.263], [1.604, 7.989, 21.27], [1.604, 3.247, 21.263]]}}, {"contact_face": "(101)", "contact_strains_percent": [6.2, 0.8], "area_angstrom2": 61.6, "formula": "C32B54P60Ru8Sc30", "electron_barrier_eV": 0.8, "hole_barrier_eV": 1.15, "interface_energy_J_per_m2": 0.28, "k_mesh": [4, 4, 1], "largest_force_eV_per_angstrom": 0.05, "relaxation_settled": true, "thickest_mixed_layer_angstrom": 0.0, "contact_atoms": 70, "contact_atoms_over_3.6_angstrom_from_the_semiconductors": 46, "structure_from_the_learned_potential": {"lattice_angstrom": [[3.205, 6.409, 0.0], [-6.409, 6.409, 0.0], [2.228, -4.191, 36.394]], "species": ["Sc", "Sc", "C", "C", "C", "C", "Ru", "Ru", "C", "C", "C", "C", "Sc", "Sc", "Sc", "Sc", "Sc", "Sc", "P", "P", "P", "P", "P", "P", "B", "B", "B", "B", "B", "B", "P", "P", "P", "P", "P", "P", "B", "B", "B", "B", "B", "B", "P", "P", "P", "P", "P", "P", "B", "B", "B", "B", "B", "B", "P", "P", "P", "P", "P", "P", "B", "B", "B", "B", "B", "B", "P", "P", "P", "P", "P", "P", "B", "B", "B", "B", "B", "B", "P", "P", "P", "P", "P", "P", "B", "B", "B", "B", "B", "B", "P", "P", "P", "P", "P", "P", "B", "B", "B", "B", "B", "B", "P", "P", "P", "P", "P", "P", "B", "B", "B", "B", "B", "B", "P", "P", "P", "P", "P", "P", "B", "B", "B", "B", "B", "B", "P", "P", "P", "P", "P", "P", "Sc", "Sc", "Sc", "Sc", "Sc", "Sc", "C", "C", "C", "C", "Ru", "Ru", "C", "C", "C", "C", "Sc", "Sc", "Sc", "Sc", "Sc", "Sc", "C", "C", "C", "C", "Ru", "Ru", "C", "C", "C", "C", "Sc", "Sc", "Sc", "Sc", "Sc", "Sc", "C", "C", "C", "C", "Ru", "Ru", "C", "C", "C", "C", "Sc", "Sc", "Sc", "Sc"], "cartesian_positions_angstrom": [[0.744, 8.776, -14.419], [-2.46, 11.98, -14.419], [-4.565, 7.697, -13.798], [-1.36, 4.492, -13.798], [-3.547, 6.663, -13.774], [-0.342, 3.458, -13.774], [-4.47, 9.947, -13.625], [-1.265, 6.742, -13.625], [1.979, 5.796, -13.159], [-1.226, 9.0, -13.159], [0.951, 6.786, -13.153], [-2.253, 9.991, -13.153], [-3.333, 4.716, -12.388], [-0.128, 1.511, -12.388], [-3.128, 8.06, -11.915], [0.077, 4.855, -11.915], [-0.043, 7.993, -11.377], [-3.248, 11.197, -11.377], [-4.773, 6.455, -10.325], [-1.569, 3.25, -10.325], [-1.639, 6.319, -10.261], [-4.843, 9.523, -10.261], [-1.588, 9.658, -10.164], [1.617, 6.453, -10.164], [-3.214, 6.405, -9.091], [-0.009, 3.2, -9.091], [-3.168, 3.205, -9.073], [-6.372, 6.409, -9.073], [-3.223, 9.619, -9.064], [-0.019, 6.415, -9.064], [-3.201, 8.007, -7.942], [-3.201, 4.808, -7.942], [0.003, 1.604, -7.941], [0.004, 4.803, -7.941], [-3.204, 11.218, -7.924], [0.0, 8.014, -7.924], [-4.804, 8.015, -6.808], [-1.6, 4.81, -6.807], [-1.596, 11.204, -6.806], [1.608, 8.0, -6.806], [-1.604, 8.022, -6.804], [1.6, 4.817, -6.804], [-1.601, 3.203, -5.674], [-1.601, 6.412, -5.67], [-1.602, 9.614, -5.663], [-4.806, 6.408, -5.674], [1.604, 3.207, -5.67], [1.602, 6.409, -5.662], [3.207, 6.409, -4.534], [0.001, 3.205, -4.535], [-0.0, 6.41, -4.532], [0.002, 9.613, -4.534], [-3.204, 6.41, -4.536], [-3.204, 9.615, -4.532], [0.0, 1.602, -3.399], [0.0, 4.807, -3.399], [0.0, 8.012, -3.399], [-3.205, 4.807, -3.399], [-3.205, 8.012, -3.399], [-3.205, 11.216, -3.399], [-1.602, 11.216, -2.266], [-4.807, 8.012, -2.266], [1.602, 4.807, -2.266], [1.602, 8.012, -2.266], [-1.602, 4.807, -2.266], [-1.602, 8.012, -2.266], [-4.807, 6.409, -1.133], [1.602, 3.205, -1.133], [1.602, 6.409, -1.133], [-1.602, 3.205, -1.133], [-1.602, 6.409, -1.133], [-1.602, 9.614, -1.133], [0.0, 9.614, 0.0], [-3.205, 6.409, 0.0], [-3.205, 9.614, 0.0], [3.205, 6.409, 0.0], [0.0, 3.205, 0.0], [0.0, 6.409, 0.0], [-3.205, 4.807, 1.133], [-3.205, 8.012, 1.133], [-3.205, 11.216, 1.133], [0.0, 1.602, 1.133], [0.0, 4.807, 1.133], [0.0, 8.012, 1.133], [1.602, 8.012, 2.266], [-1.602, 4.807, 2.266], [-1.602, 8.012, 2.266], [-1.602, 11.216, 2.266], [-4.807, 8.012, 2.266], [1.602, 4.807, 2.266], [-1.602, 3.205, 3.399], [-1.602, 6.409, 3.399], [-1.602, 9.614, 3.399], [-4.807, 6.409, 3.399], [1.602, 3.205, 3.399], [1.602, 6.409, 3.399], [3.204, 6.409, 4.536], [0.001, 3.202, 4.534], [-0.001, 6.41, 4.533], [-0.0, 9.614, 4.536], [-3.204, 6.409, 4.534], [-3.205, 9.615, 4.533], [0.001, 1.601, 5.674], [-0.0, 4.807, 5.662], [-0.003, 8.011, 5.67], [-3.204, 4.807, 5.673], [-3.205, 8.012, 5.663], [-3.208, 11.215, 5.671], [-1.591, 4.804, 6.805], [1.592, 4.81, 6.805], [-1.606, 11.215, 6.808], [-4.796, 8.007, 6.806], [1.598, 8.012, 6.808], [-1.612, 8.015, 6.804], [-1.608, 6.411, 7.924], [1.597, 3.205, 7.924], [1.606, 6.408, 7.94], [-1.6, 9.612, 7.94], [-4.81, 6.408, 7.941], [-1.605, 3.205, 7.941], [-0.008, 6.431, 9.062], [-3.213, 9.635, 9.062], [-3.206, 6.377, 9.075], [-0.001, 3.172, 9.075], [-3.203, 3.219, 9.091], [0.002, 0.014, 9.091], [-0.044, 4.795, 10.164], [-3.248, 8.0, 10.164], [-3.122, 11.253, 10.254], [0.082, 8.048, 10.254], [-3.256, 4.775, 10.323], [-0.052, 1.571, 10.323], [1.622, 3.246, 11.387], [-1.583, 6.45, 11.387], [1.554, 6.337, 11.922], [-1.65, 9.542, 11.922], [-4.72, 6.522, 12.407], [-1.515, 3.318, 12.407], [-3.577, 8.66, 13.159], [-0.372, 5.456, 13.159], [-2.591, 7.634, 13.168], [0.614, 4.43, 13.168], [-0.334, 7.668, 13.64], [-3.539, 10.873, 13.64], [-0.253, 0.331, 13.783], [-3.457, 3.535, 13.783], [-1.284, 1.356, 13.805], [-4.488, 4.56, 13.805], [0.837, 2.451, 14.428], [-2.367, 5.656, 14.428], [0.965, 5.769, 15.101], [-2.239, 8.974, 15.101], [-5.365, 5.855, 15.627], [-2.16, 2.65, 15.627], [-0.04, 3.78, 16.219], [-3.245, 6.984, 16.219], [-4.239, 7.981, 16.219], [-1.034, 4.776, 16.219], [-4.18, 10.244, 16.638], [-0.975, 7.039, 16.638], [-1.913, 10.313, 17.06], [1.292, 7.108, 17.06], [2.296, 6.105, 17.064], [-0.909, 9.309, 17.064], [0.212, 1.817, 17.601], [-2.992, 5.022, 17.601], [0.309, 5.117, 18.204], [-2.896, 8.321, 18.204], [-2.804, 11.62, 18.807], [0.401, 8.415, 18.807], [-0.679, 3.131, 19.341], [-3.884, 6.336, 19.341], [-4.885, 7.339, 19.342], [-1.681, 4.134, 19.342], [1.587, 3.19, 19.765], [-1.618, 6.395, 19.765], [-2.554, 9.665, 20.182], [0.65, 6.46, 20.182], [1.648, 5.465, 20.184], [-1.557, 8.67, 20.184], [-0.431, 1.174, 20.783], [-3.636, 4.378, 20.783], [-0.342, 4.459, 21.307], [-3.547, 7.663, 21.307]]}, "structure_relaxed_in_r2scan": {"lattice_angstrom": [[3.205, 6.409, 0.0], [-6.409, 6.409, 0.0], [2.19, -4.231, 36.617]], "species": ["Sc", "Sc", "C", "C", "C", "C", "Ru", "Ru", "C", "C", "C", "C", "Sc", "Sc", "Sc", "Sc", "Sc", "Sc", "P", "P", "P", "P", "P", "P", "B", "B", "B", "B", "B", "B", "P", "P", "P", "P", "P", "P", "B", "B", "B", "B", "B", "B", "P", "P", "P", "P", "P", "P", "B", "B", "B", "B", "B", "B", "P", "P", "P", "P", "P", "P", "B", "B", "B", "B", "B", "B", "P", "P", "P", "P", "P", "P", "B", "B", "B", "B", "B", "B", "P", "P", "P", "P", "P", "P", "B", "B", "B", "B", "B", "B", "P", "P", "P", "P", "P", "P", "B", "B", "B", "B", "B", "B", "P", "P", "P", "P", "P", "P", "B", "B", "B", "B", "B", "B", "P", "P", "P", "P", "P", "P", "B", "B", "B", "B", "B", "B", "P", "P", "P", "P", "P", "P", "Sc", "Sc", "Sc", "Sc", "Sc", "Sc", "C", "C", "C", "C", "Ru", "Ru", "C", "C", "C", "C", "Sc", "Sc", "Sc", "Sc", "Sc", "Sc", "C", "C", "C", "C", "Ru", "Ru", "C", "C", "C", "C", "Sc", "Sc", "Sc", "Sc", "Sc", "Sc", "C", "C", "C", "C", "Ru", "Ru", "C", "C", "C", "C", "Sc", "Sc", "Sc", "Sc"], "cartesian_positions_angstrom": [[0.756, 8.784, -14.561], [-2.448, 11.988, -14.561], [-4.547, 7.729, -13.901], [-1.342, 4.525, -13.901], [-3.526, 6.697, -13.915], [-0.321, 3.492, -13.915], [-4.456, 9.98, -13.757], [-1.251, 6.776, -13.757], [1.998, 5.814, -13.256], [-1.206, 9.018, -13.256], [0.975, 6.812, -13.248], [-2.23, 10.016, -13.248], [-3.313, 4.73, -12.53], [-0.108, 1.526, -12.53], [-3.107, 8.098, -12.061], [0.098, 4.893, -12.061], [-0.049, 7.977, -11.499], [-3.254, 11.182, -11.499], [-4.776, 6.464, -10.33], [-1.571, 3.26, -10.33], [-1.622, 6.336, -10.232], [-4.826, 9.54, -10.232], [-1.609, 9.63, -10.193], [1.596, 6.426, -10.193], [-3.212, 6.409, -9.105], [-0.007, 3.205, -9.105], [-3.183, 3.203, -9.113], [-6.388, 6.407, -9.112], [-3.22, 9.62, -9.062], [-0.015, 6.414, -9.062], [-3.201, 8.005, -7.945], [-3.21, 4.808, -7.959], [-0.005, 1.604, -7.96], [0.002, 4.8, -7.943], [-3.199, 11.225, -7.931], [0.004, 8.02, -7.931], [-4.808, 8.013, -6.818], [-1.604, 4.808, -6.816], [-1.598, 11.209, -6.805], [1.606, 8.005, -6.807], [-1.603, 8.017, -6.806], [1.603, 4.813, -6.806], [-1.6, 3.204, -5.674], [-1.601, 6.41, -5.673], [-1.605, 9.613, -5.665], [-4.806, 6.41, -5.674], [1.603, 3.205, -5.674], [1.6, 6.41, -5.666], [3.206, 6.408, -4.535], [0.002, 3.206, -4.536], [-0.001, 6.409, -4.533], [0.001, 9.612, -4.536], [-3.204, 6.411, -4.537], [-3.206, 9.613, -4.533], [0.0, 1.602, -3.399], [0.0, 4.807, -3.399], [0.0, 8.012, -3.399], [-3.205, 4.807, -3.399], [-3.205, 8.012, -3.399], [-3.205, 11.216, -3.399], [-1.602, 11.216, -2.266], [-4.807, 8.012, -2.266], [1.602, 4.807, -2.266], [1.602, 8.012, -2.266], [-1.602, 4.807, -2.266], [-1.602, 8.012, -2.266], [-4.807, 6.409, -1.133], [1.602, 3.205, -1.133], [1.602, 6.409, -1.133], [-1.602, 3.205, -1.133], [-1.602, 6.409, -1.133], [-1.602, 9.614, -1.133], [0.0, 9.614, 0.0], [-3.205, 6.409, 0.0], [-3.205, 9.614, 0.0], [3.205, 6.409, 0.0], [0.0, 3.205, 0.0], [0.0, 6.409, 0.0], [-3.205, 4.807, 1.133], [-3.205, 8.012, 1.133], [-3.205, 11.216, 1.133], [0.0, 1.602, 1.133], [0.0, 4.807, 1.133], [0.0, 8.012, 1.133], [1.602, 8.012, 2.266], [-1.602, 4.807, 2.266], [-1.602, 8.012, 2.266], [-1.602, 11.216, 2.266], [-4.807, 8.012, 2.266], [1.602, 4.807, 2.266], [-1.602, 3.205, 3.399], [-1.602, 6.409, 3.399], [-1.602, 9.614, 3.399], [-4.807, 6.409, 3.399], [1.602, 3.205, 3.399], [1.602, 6.409, 3.399], [3.203, 6.408, 4.536], [0.002, 3.202, 4.535], [0.001, 6.41, 4.533], [-0.002, 9.614, 4.536], [-3.203, 6.409, 4.535], [-3.204, 9.616, 4.533], [0.0, 1.6, 5.674], [0.001, 4.808, 5.665], [-0.0, 8.011, 5.672], [-3.203, 4.807, 5.674], [-3.203, 8.015, 5.666], [-3.205, 11.215, 5.674], [-1.594, 4.804, 6.806], [1.597, 4.808, 6.806], [-1.602, 11.218, 6.815], [-4.799, 8.007, 6.806], [1.601, 8.014, 6.815], [-1.606, 8.014, 6.806], [-1.609, 6.405, 7.93], [1.596, 3.2, 7.93], [1.61, 6.41, 7.944], [-1.596, 9.615, 7.945], [-4.807, 6.413, 7.957], [-1.602, 3.209, 7.957], [-0.005, 6.426, 9.06], [-3.21, 9.63, 9.061], [-3.201, 6.386, 9.107], [0.004, 3.182, 9.107], [-3.202, 3.217, 9.104], [0.002, 0.012, 9.104], [-0.016, 4.81, 10.19], [-3.221, 8.014, 10.19], [-3.134, 11.241, 10.23], [0.07, 8.037, 10.23], [-3.254, 4.779, 10.332], [-0.049, 1.575, 10.332], [1.65, 3.26, 11.479], [-1.554, 6.465, 11.479], [1.536, 6.322, 12.027], [-1.669, 9.526, 12.027], [-4.714, 6.527, 12.489], [-1.51, 3.322, 12.489], [-3.591, 8.647, 13.226], [-0.386, 5.442, 13.226], [-2.596, 7.624, 13.237], [0.609, 4.419, 13.237], [-0.349, 7.665, 13.732], [-3.554, 10.87, 13.732], [-0.27, 0.322, 13.886], [-3.475, 3.527, 13.886], [-1.3, 1.346, 13.879], [-4.505, 4.55, 13.879], [0.841, 2.462, 14.531], [-2.364, 5.666, 14.531], [0.937, 5.752, 15.18], [-2.268, 8.957, 15.18], [-5.384, 5.845, 15.713], [-2.179, 2.641, 15.713], [-0.05, 3.773, 16.321], [-3.254, 6.978, 16.321], [-4.254, 7.979, 16.323], [-1.05, 4.774, 16.323], [-4.195, 10.237, 16.741], [-0.99, 7.032, 16.741], [-1.936, 10.295, 17.144], [1.268, 7.09, 17.144], [2.273, 6.093, 17.143], [-0.932, 9.297, 17.143], [0.197, 1.815, 17.69], [-3.007, 5.02, 17.69], [0.294, 5.111, 18.293], [-2.911, 8.315, 18.293], [-2.818, 11.615, 18.892], [0.387, 8.41, 18.892], [-0.688, 3.133, 19.442], [-3.893, 6.338, 19.442], [-4.893, 7.341, 19.444], [-1.688, 4.136, 19.444], [1.577, 3.189, 19.845], [-1.628, 6.394, 19.845], [-2.572, 9.654, 20.265], [0.633, 6.45, 20.265], [1.636, 5.45, 20.265], [-1.569, 8.655, 20.265], [-0.443, 1.175, 20.867], [-3.648, 4.38, 20.867], [-0.346, 4.468, 21.406], [-3.551, 7.672, 21.406]]}}], "notes_on_the_results": {"notes": ["in cells 1 and 2 the two interfaces together are rich in the semiconductor's anions, as the search could choose among a face's endings and add atoms; a real contact with fewer to draw on could have another barrier", "the search could add or remove atoms at the chemical potentials given, as if from a reservoir, and the interface energy includes what that gained; had the two crystals been their only source, with pure elements left over, the same cells would give 1.61 J/m², or less if those elements reacted in turn"]}, "run_times": ["structure search with the learned potential PET-MAD, 2 runs (184 to 186 atoms): 1,159 to 1,196 s each on 16 vCPUs (AMD EPYC).", "r²SCAN relaxation in our DFT code, 2 runs (184 to 186 atoms): 149 to 483 s each on 16 vCPUs (AMD EPYC, Intel Xeon).", "r²SCAN single point in our DFT code (186 atoms): 448 s on 16 vCPUs (AMD EPYC).", "r²SCAN single point in our DFT code (184 atoms): 142 s on 16 vCPUs (Intel Xeon)."]}